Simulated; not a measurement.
{"material": "amorphous Si₆₆Zr₂₃Zn₁₁ oxide", "nominal_atomic_percent": {"O": 65.4, "Si": 22.84, "Zn": 3.81, "Zr": 7.96}, "how_its_cells_were_made": "The learned potential PET-MAD-S 1.6 cooled 6 melts of about 101 atoms (starting temperature 3800 to 4400 K) at 83 to 98 K/ps, with its pressure corrected to DFT's, to 45% of their starting temperature, and then to 300 K in a few ps. VASP, in r²SCAN+rVV10 without spin, then relaxed each glass's atoms and volume at 0 K. Springs kept the hot anions from pairing. So fast a quench leaves more disorder than a real glass has, and the composition may really crystallise or unmix.", "cell": "Number 1 of 6. One cell's values scatter about the glass's.", "atoms_in_the_cell": {"O": 66, "Si": 23, "Zn": 4, "Zr": 8}, "structure": {"method": "A learned potential's quench, last relaxed in r²SCAN+rVV10 by our DFT code.", "cubic_cell_side_angstrom": 11.231, "positions_angstrom": {"O": [[3.08, 1.07, 2.83], [10.36, 3.46, 5.55], [6.21, 8.88, 0.68], [7.2, 5.43, 0.21], [8.73, 8.03, 11.11], [9.38, 6.43, 4.57], [3.73, 8.02, 0.2], [10.48, 2.82, 0.45], [0.17, 9.45, 0.68], [1.67, 8.11, 7.19], [9.42, 10.07, 8.47], [3.45, 6.46, 6.18], [6.88, 8.13, 3.58], [9.09, 9.12, 4.71], [3.6, 2.2, 7.27], [9.35, 1.07, 5.86], [7.61, 10.23, 10.31], [2.74, 8.35, 4.35], [0.59, 4.12, 9.91], [1.3, 2.31, 4.43], [5.75, 6.34, 5.19], [4.81, 4.52, 7.2], [10.26, 5.42, 0.47], [1.74, 5.64, 8.05], [4.28, 4.32, 4.62], [8.33, 1.23, 9.08], [2.67, 11.0, 6.66], [5.82, 0.68, 4.68], [11.14, 7.44, 9.83], [1.28, 10.87, 4.03], [1.06, 4.97, 4.45], [3.55, 3.6, 2.21], [9.33, 1.15, 2.2], [8.16, 5.42, 2.62], [3.39, 0.44, 9.18], [7.43, 3.08, 1.59], [8.06, 2.73, 4.32], [1.63, 0.28, 11.14], [7.25, 10.26, 6.31], [7.54, 10.68, 3.07], [5.72, 5.0, 2.41], [0.77, 10.0, 9.27], [9.21, 3.9, 9.71], [4.47, 9.33, 2.48], [4.15, 10.58, 0.21], [9.71, 7.91, 6.84], [4.93, 9.56, 5.28], [5.62, 2.73, 8.96], [6.68, 7.59, 9.74], [5.16, 0.1, 7.27], [0.29, 6.81, 2.24], [6.97, 5.12, 8.84], [11.19, 10.05, 6.52], [0.28, 7.95, 4.85], [10.1, 11.21, 10.74], [4.93, 5.84, 10.47], [10.67, 3.51, 2.97], [3.58, 1.87, 0.26], [3.55, 6.25, 3.08], [0.6, 1.33, 2.13], [8.08, 3.23, 6.86], [3.18, 3.83, 9.23], [3.61, 7.35, 8.78], [2.35, 5.93, 10.6], [9.23, 8.87, 2.21], [5.4, 1.49, 2.17]], "Si": [[0.28, 3.57, 4.44], [7.33, 8.69, 10.74], [4.27, 4.78, 3.05], [5.82, 10.82, 5.9], [6.51, 5.98, 10.07], [4.64, 9.19, 0.85], [8.95, 2.63, 5.67], [10.52, 2.24, 1.91], [4.63, 5.33, 5.85], [1.93, 4.83, 9.46], [9.94, 7.75, 5.26], [4.34, 3.31, 8.22], [3.66, 0.62, 7.6], [2.65, 6.88, 7.56], [0.42, 10.53, 10.72], [3.68, 6.82, 10.34], [7.14, 4.67, 1.63], [1.54, 1.07, 3.41], [8.83, 11.07, 9.64], [8.1, 9.19, 3.32], [3.94, 2.08, 1.81], [10.4, 4.13, 10.72], [3.19, 0.47, 10.76]], "Zn": [[10.05, 5.47, 2.6], [4.77, 11.09, 3.28], [7.49, 6.26, 4.22], [9.84, 10.56, 1.58]], "Zr": [[7.62, 3.19, 8.75], [11.1, 8.57, 8.23], [10.51, 7.52, 0.45], [9.19, 10.46, 6.46], [4.76, 8.0, 4.13], [1.66, 9.69, 5.6], [1.54, 6.77, 3.72], [7.34, 1.53, 2.96]]}}, "density": {"method": "The volume that VASP's r²SCAN+rVV10 gave after the learned potential's quench.", "known_error": "It was 4% from the measured density (root mean square) in 45 oxide glasses and dense films.", "g_per_cm3": 3.16}, "thermal_conductivity": {"method": "Calculated by the harmonic theory of Allen and Feldman, in r²SCAN+rVV10 without spin, by our plane-wave PAW DFT code. That relaxed the cell's atoms again at its volume, to 0.003 eV/Å, and found its force constants by perturbation theory, at 500 eV and Γ. They were interpolated to 4×4×4 wavevectors, with the long-ranged forces of the Born charges. A mode's diffusivity sums its couplings to the others by the heat flux, and we gave that sum's delta function a Gaussian's standard deviation of 1.3 meV, which is four spacings of the lower half of the modes. The modes have Bose–Einstein statistics, and the structure is frozen at every temperature. Anharmonicity, the long free paths of sound waves, any electrons' heat and a film's interfaces are left out.", "known_error": "It usually reads low, and it failed its check on films. For about 55 bulk oxide glasses at room temperature, it gave a median 0.8 of the measured value, and 0.65 to 1.1 for eight in ten. About a quarter of those were measured as diffusivities, which we multiplied by our own heat capacities. For 19 oxide and nitride films the median was 0.8 too, but that range was 0.5 to 1.6, and it predicted the changes between one laboratory's films no better than assuming none. In–Zn and In–Ga–Zn oxides read 0.45 to 0.75, and no oxide of Hf or Zr could be checked. Other temperatures are nearly unchecked, and the cold values can be much lower still, as Si₃N₄'s was at 100 K.", "at_300_k_w_per_m_k": 0.811, "along_x_y_and_z_at_300_k_w_per_m_k": [0.848, 0.764, 0.82], "by_temperature_w_per_m_k": {"100 K": 0.451, "150 K": 0.596, "200 K": 0.692, "250 K": 0.76, "300 K": 0.811, "400 K": 0.88, "500 K": 0.924, "600 K": 0.953}}, "dielectric_response": {"method": "Perturbation theory in r²SCAN+rVV10 by our DFT code, on a shifted 2×2×2 mesh, with the ions' part from the harmonic modes at Γ. One soft mode can dominate that part in a cell.", "known_error": "These weren't themselves checked against measurements. In 356 oxide cells both constants were a median 2% above those of a method in VASP, whose static constant erred by about 25% against measured oxides. That one was 1.6 to 1.8 times too high for five of nine films with much La or Zr, and only 0.4 to 0.6 of the four highest measured constants, those of Nb₂O₅, SrTa₂O₆, LaLuO₃ and a bismuth borate.", "electronic_dielectric_constant": 2.74, "static_dielectric_constant": 7.4, "mean_born_charges_e": {"O": -1.88, "Si": 3.41, "Zn": 2.07, "Zr": 4.68}}, "run_times": ["r²SCAN+rVV10 relaxation, perturbation theory with a field and Allen–Feldman sums in our DFT code (101 atoms): 439 s on 16 vCPUs (AMD EPYC)."]}